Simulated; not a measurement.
{"material": "amorphous Sc₀.₅Tb₀.₅O₁.₀₉N₀.₂₇ on InP", "family": "amorphous insulators on silicon, germanium and other cubic channels", "design": {"channel": "InP", "host": "Tb", "guest": "Sc", "share": 0.5, "nitrogen": 0.2}, "what": "one cell of amorphous Sc₀.₅Tb₀.₅O₁.₀₉N₀.₂₇", "formula": "Sc22Tb22N12O48", "method": "Quenched from the melt with the learned potential PET-MAD, which also gave the vibrations, and relaxed with its cell in r²SCAN (our DFT code). The gap with vibrations is from one snapshot, so its difference from the gap at rest is noisy. A gap is at Γ. It passes over one filled level for every 20 anions, and up to as many empty ones that are spread over fewer than ten atoms. The optical permittivity is from r²SCAN in VASP.", "check_against_measurements": {"summary": "This method failed its check, against internal photoemission from one group on 12 channels and photoemission from seven groups on silicon. Between channels, a change in the insulator's conduction edge over the channel's valence edge was 0.68 eV off (root mean square), where 0.5 was allowed and predicting no change gives 0.70. A change of insulator was 0.69 eV off for electrons, against 0.64, and 0.87 for holes, against 0.92. Without silica, both were about twice as far off as predicting no change. Against internal photoemission, the conduction edges of insulators other than silica lay 0.5 eV too low on silicon, on average, and 0.5 eV too high on germanium. Barriers for holes were 0.7 eV too high on average, and Al₂O₃'s and HfO₂'s on silicon 0.9 to 2.3 eV too high. Nine of the alloy channels weren't compared, SiGe among them. The channel's gap, which the barrier for electrons subtracts, is unchecked, as are the density, the permittivity and the bonds.", "properties": {}}, "known_limit": "Where our DFT code holds a lanthanide's 4f shell in the core, it uses pslibrary's PAW files with an added f projector. That projector was set by agreement with VASP, so a repeat in VASP isn't wholly independent.", "caveats": ["The learned potential treated Tb as Y. DFT has Tb with its 4f shell in the core, so the edges leave out any 4f levels.", "By our own rule, a cell is partly crystallised if its cations' strongest Bragg peak is over half a perfect crystal's. Glassy ones have 0.15 to 0.4 of it, and some lie between.", "The hybrid's gaps of these glasses can miss those of real films by about 2 eV either way. Silica's is 9.9 eV against a measured 8.9 (Afanas'ev and Stesmans, 2000)."], "quench_ps": 14.1, "partly_crystallised": false, "density_g_cm3": 6.027, "optical_permittivity_zz": 4.597, "gap_ev": {"r2scan": 2.811, "hse06": 3.602, "dielectric_dependent_pbe0": 4.085, "dielectric_dependent_pbe0_with_vibrations": 3.887}, "cations": {"Sc": {"anions_around": 5.409, "median_bond_angstrom": 2.117}, "Tb": {"anions_around": 6.0, "median_bond_angstrom": 2.297}}, "largest_force_left_ev_angstrom": 0.337, "structure_from_learned_potential": {"lattice_angstrom": [[11.44, 0.0, 0.0], [0.0, 11.44, 0.0], [0.0, 0.0, 11.44]], "sites_fractional": [["Sc", 0.0237, 0.3418, 0.3633], ["O", 0.2385, 0.6503, 0.7812], ["O", 0.9931, 0.9109, 0.5956], ["Sc", 0.564, 0.1885, 0.4058], ["Tb", 0.1478, 0.5299, 0.9446], ["N", 0.7747, 0.3514, 0.7646], ["O", 0.3849, 0.4327, 0.6056], ["Tb", 0.2586, 0.6708, 0.3971], ["O", 0.1611, 0.2521, 0.2606], ["O", 0.9635, 0.1681, 0.1749], ["O", 0.7603, 0.766, 0.079], ["Tb", 0.2944, 0.397, 0.2769], ["O", 0.9336, 0.9475, 0.3394], ["N", 0.2798, 0.1745, 0.016], ["Tb", 0.4125, 0.3033, 0.9645], ["Sc", 0.9036, 0.7533, 0.9782], ["Tb", 0.0826, 0.0839, 0.5784], ["O", 0.535, 0.7773, 0.9333], ["Sc", 0.6039, 0.7056, 0.6592], ["Tb", 0.5244, 0.4795, 0.4605], ["O", 0.7246, 0.1008, 0.4762], ["Sc", 0.6828, 0.2245, 0.8753], ["Sc", 0.1268, 0.2322, 0.0794], ["O", 0.4678, 0.0941, 0.5427], ["N", 0.5404, 0.5721, 0.7838], ["O", 0.9365, 0.4324, 0.2409], ["O", 0.5399, 0.9756, 0.0604], ["Tb", 0.4048, 0.2464, 0.645], ["O", 0.5175, 0.2901, 0.7931], ["O", 0.7459, 0.4462, 0.0856], ["O", 0.7753, 0.0178, 0.1725], ["O", 0.4944, 0.8672, 0.6944], ["Sc", 0.618, 0.4155, 0.7047], ["Sc", 0.3834, 0.6076, 0.1374], ["O", 0.7031, 0.5445, 0.599], ["Tb", 0.082, 0.5146, 0.581], ["N", 0.0292, 0.472, 0.773], ["O", 0.0479, 0.1263, 0.9466], ["Tb", 0.993, 0.7841, 0.4413], ["Sc", 0.8198, 0.5545, 0.456], ["O", 0.6058, 0.31, 0.5535], ["Sc", 0.5675, 0.8099, 0.1181], ["Sc", 0.624, 0.6262, 0.9332], ["Tb", 0.0911, 0.7747, 0.7134], ["Tb", 0.7497, 0.6035, 0.1971], ["O", 0.2983, 0.429, 0.8717], ["Sc", 0.3543, 0.019, 0.0598], ["N", 0.4104, 0.8016, 0.2051], ["O", 0.2711, 0.6879, 0.0187], ["Tb", 0.9629, 0.2894, 0.8371], ["Sc", 0.365, 0.5288, 0.7522], ["Sc", 0.9146, 0.0602, 0.048], ["Sc", 0.6172, 0.1031, 0.1535], ["O", 0.2275, 0.912, 0.9835], ["O", 0.6564, 0.7906, 0.2774], ["O", 0.1278, 0.7401, 0.2802], ["O", 0.5647, 0.6164, 0.1049], ["N", 0.2186, 0.906, 0.7324], ["N", 0.4075, 0.5716, 0.3211], ["O", 0.7297, 0.8363, 0.6442], ["O", 0.8326, 0.209, 0.9737], ["O", 0.4895, 0.0701, 0.2833], ["N", 0.1417, 0.4837, 0.3906], ["O", 0.3955, 0.0116, 0.8772], ["N", 0.6916, 0.0674, 0.7668], ["O", 0.9544, 0.8445, 0.8398], ["O", 0.6795, 0.5044, 0.3434], ["Tb", 0.6247, 0.9901, 0.5992], ["O", 0.4164, 0.4218, 0.1152], ["Tb", 0.861, 0.9577, 0.7263], ["Tb", 0.3348, 0.7996, 0.8674], ["Tb", 0.0972, 0.0675, 0.3014], ["O", 0.525, 0.6671, 0.5172], ["Tb", 0.2066, 0.063, 0.852], ["Tb", 0.8525, 0.5423, 0.7379], ["O", 0.1989, 0.5069, 0.1465], ["O", 0.6929, 0.2225, 0.2768], ["O", 0.2133, 0.0141, 0.4451], ["O", 0.1482, 0.699, 0.5448], ["O", 0.3802, 0.832, 0.4416], ["O", 0.4697, 0.3239, 0.3476], ["O", 0.9157, 0.4106, 0.5081], ["Sc", 0.5082, 0.7311, 0.3541], ["Sc", 0.8346, 0.1063, 0.334], ["O", 0.944, 0.1482, 0.6971], ["N", 0.9732, 0.1771, 0.4353], ["Tb", 0.5891, 0.377, 0.1829], ["N", 0.5842, 0.233, 0.038], ["Sc", 0.8322, 0.8536, 0.2233], ["O", 0.2382, 0.1591, 0.6798], ["Sc", 0.8757, 0.3356, 0.1045], ["Sc", 0.0525, 0.575, 0.2292], ["Tb", 0.3394, 0.9454, 0.5929], ["Sc", 0.161, 0.8097, 0.1089], ["N", 0.8836, 0.6766, 0.3208], ["O", 0.029, 0.6576, 0.0545], ["O", 0.2296, 0.9787, 0.1966], ["O", 0.0275, 0.3647, 0.0112], ["Sc", 0.3603, 0.948, 0.3109], ["O", 0.971, 0.8914, 0.0929], ["O", 0.9303, 0.64, 0.579], ["Tb", 0.8173, 0.2499, 0.5795], ["Tb", 0.5671, 0.9553, 0.8699], ["O", 0.7892, 0.6488, 0.8783]]}, "structure_after_r2scan": {"lattice_angstrom": [[11.289, 0.251, 0.075], [0.251, 11.361, -0.003], [0.075, -0.003, 11.652]], "sites_fractional": [["Sc", 0.0081, 0.3564, 0.3595], ["O", 0.2263, 0.6373, 0.8004], ["O", 0.9957, 0.9246, 0.606], ["Sc", 0.5625, 0.1813, 0.4105], ["Tb", 0.141, 0.5209, 0.9429], ["N", 0.772, 0.3576, 0.7622], ["O", 0.3981, 0.4005, 0.6163], ["Tb", 0.2906, 0.6877, 0.4124], ["O", 0.1607, 0.2541, 0.28], ["O", 0.9843, 0.1768, 0.1538], ["O", 0.7702, 0.7617, 0.091], ["Tb", 0.2948, 0.3974, 0.2834], ["O", 0.9425, 0.9545, 0.335], ["N", 0.2625, 0.1746, 0.0329], ["Tb", 0.4067, 0.2917, 0.9631], ["Sc", 0.9037, 0.744, 0.978], ["Tb", 0.079, 0.0917, 0.5612], ["O", 0.5399, 0.78, 0.9418], ["Sc", 0.5549, 0.6902, 0.6492], ["Tb", 0.5141, 0.4725, 0.4651], ["O", 0.7258, 0.0934, 0.4731], ["Sc", 0.6852, 0.222, 0.8743], ["Sc", 0.135, 0.2817, 0.1057], ["O", 0.4846, 0.0806, 0.548], ["N", 0.5156, 0.5765, 0.7953], ["O", 0.9272, 0.4398, 0.2262], ["O", 0.5317, 0.979, 0.058], ["Tb", 0.4148, 0.2168, 0.6737], ["O", 0.532, 0.2964, 0.8057], ["O", 0.7374, 0.4405, 0.0807], ["O", 0.7903, 0.0249, 0.1601], ["O", 0.5088, 0.8651, 0.7017], ["Sc", 0.6075, 0.4143, 0.7052], ["Sc", 0.4016, 0.6158, 0.154], ["O", 0.6757, 0.5504, 0.6031], ["Tb", 0.0646, 0.5233, 0.5658], ["N", 0.0224, 0.4773, 0.7596], ["O", 0.0205, 0.0776, 0.8889], ["Tb", 0.0084, 0.7982, 0.4403], ["Sc", 0.7902, 0.622, 0.472], ["O", 0.6143, 0.3073, 0.5498], ["Sc", 0.575, 0.8135, 0.1206], ["Sc", 0.6188, 0.6189, 0.9375], ["Tb", 0.0964, 0.7692, 0.7171], ["Tb", 0.7706, 0.5921, 0.1973], ["O", 0.2895, 0.4082, 0.8596], ["Sc", 0.3525, 0.0302, 0.0909], ["N", 0.4277, 0.794, 0.2264], ["O", 0.2684, 0.6789, 0.0398], ["Tb", 0.9622, 0.296, 0.8222], ["Sc", 0.3522, 0.5148, 0.7414], ["Sc", 0.9287, 0.0608, 0.0422], ["Sc", 0.6203, 0.0957, 0.1538], ["O", 0.2759, 0.9153, 0.99], ["O", 0.6658, 0.8369, 0.2746], ["O", 0.1439, 0.7383, 0.2787], ["O", 0.5768, 0.6203, 0.1124], ["N", 0.2406, 0.8841, 0.7542], ["N", 0.4025, 0.5595, 0.322], ["O", 0.6673, 0.774, 0.5228], ["O", 0.8377, 0.2068, 0.9655], ["O", 0.4798, 0.072, 0.2784], ["N", 0.1319, 0.4872, 0.3822], ["O", 0.4098, 0.0994, 0.8339], ["N", 0.6999, 0.0474, 0.77], ["O", 0.9493, 0.825, 0.8357], ["O", 0.6593, 0.5739, 0.3564], ["Tb", 0.6441, 0.9636, 0.5887], ["O", 0.4137, 0.4247, 0.1097], ["Tb", 0.8989, 0.9984, 0.7627], ["Tb", 0.3448, 0.7645, 0.8795], ["Tb", 0.0991, 0.0741, 0.2905], ["O", 0.4271, 0.63, 0.5613], ["Tb", 0.2161, 0.0532, 0.8563], ["Tb", 0.8413, 0.5521, 0.7346], ["O", 0.1753, 0.4556, 0.1358], ["O", 0.687, 0.2165, 0.2773], ["O", 0.2126, 0.9914, 0.441], ["O", 0.1496, 0.6997, 0.5449], ["O", 0.4215, 0.8399, 0.4565], ["O", 0.4722, 0.3207, 0.3496], ["O", 0.9004, 0.4343, 0.4996], ["Sc", 0.5575, 0.7433, 0.3666], ["Sc", 0.8303, 0.1065, 0.3346], ["O", 0.9438, 0.171, 0.6761], ["N", 0.9612, 0.1894, 0.4225], ["Tb", 0.5843, 0.3692, 0.1761], ["N", 0.5867, 0.2265, 0.0404], ["Sc", 0.8432, 0.855, 0.2217], ["O", 0.239, 0.1288, 0.6643], ["Sc", 0.8754, 0.332, 0.0896], ["Sc", 0.0592, 0.5798, 0.2339], ["Tb", 0.341, 0.9463, 0.6041], ["Sc", 0.1703, 0.8167, 0.1183], ["N", 0.8922, 0.6907, 0.324], ["O", 0.0184, 0.6411, 0.061], ["O", 0.2365, 0.9655, 0.2057], ["O", 0.0189, 0.3629, 0.9928], ["Sc", 0.3705, 0.9433, 0.3249], ["O", 0.9927, 0.8896, 0.0899], ["O", 0.919, 0.6664, 0.5841], ["Tb", 0.8136, 0.2689, 0.5635], ["Tb", 0.5498, 0.9663, 0.8642], ["O", 0.7847, 0.6407, 0.8894]]}, "run_times": ["r²SCAN and HSE06 on the channel's crystal in our DFT code (8 atoms): 28 s on 16 vCPUs (AMD EPYC).", "melt, quench and vibrations of the glass with PET-MAD, 6 runs (104 atoms): 1,867 to 4,102 s each on 4 vCPUs (AMD EPYC).", "r²SCAN relaxation of the glass in our DFT code, 6 runs (104 atoms): 170 to 653 s each on 16 vCPUs (AMD EPYC, Intel Xeon).", "levels of the glass in our DFT code, once with HSE06 and twice with dielectric-dependent PBE0, 6 runs (104 atoms): 413 to 1,219 s each on 16 vCPUs (Intel Xeon).", "melt and quench of the insulator on the channel with PET-MAD, 10 runs (241 atoms): 643 to 1,554 s each on 16 vCPUs (AMD EPYC, Intel Xeon).", "r²SCAN relaxation of the stack in our DFT code, 10 runs (241 atoms): 414 to 930 s each on 16 vCPUs (Intel Xeon)."]}